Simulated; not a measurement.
{"formula": "Ca3EuZr4O12", "space_group": "Pm", "property": "band gap", "method": {"name": "HSE06, without phonons or spin–orbit coupling", "program": "our DFT code", "known_error": "In our tests on three rock-salt chalcogenides of divalent europium, HSE06's gap was 1 to 1.5 eV narrower than the measured one, and we have no test on its other compounds."}, "notes": ["The least direct gap is taken within one spin.", "With divalent europium this gap depends on the code: VASP's is usually about 0.3 eV narrower than our DFT code's.", "HSE06 with spin–orbit coupling isn't set up here for magnets.", "Coordinates of k are in the reciprocal axes of the conventional cell.", "The remaining notes are on the crystal's structure and ground state.", "r²SCAN can make the volume of a compound of divalent Eu 5% too small.", "r²SCAN puts europium's filled 4f states too high, so the real gap may be much wider than r²SCAN's.", "r²SCAN can choose the wrong magnetic order, or give one to a crystal that really has none."], "caution": "The crystal's structure or ground state is in some doubt; see the notes after the results.", "structure": {"cell": {"a": 5.62, "b": 8.052, "c": 5.791, "beta": 90.11}, "sites": [["Ca", "1a", 0, 0, 0], ["Ca", "1a", 0.4773, 0, 0.5069], ["Ca", "1b", 0.5039, 0.5, 0.6057], ["Eu", "1b", 0.9745, 0.5, 0.1028], ["Zr", "2c", 0.4874, 0.2474, 0.0544], ["Zr", "2c", 0.9884, 0.2483, 0.5528], ["O", "1a", 0.5964, 0, 0.0991], ["O", "1a", 0.8821, 0, 0.5916], ["O", "1b", 0.0949, 0.5, 0.529], ["O", "1b", 0.3976, 0.5, 0.0123], ["O", "2c", 0.1843, 0.1944, 0.2523], ["O", "2c", 0.2864, 0.1909, 0.7568], ["O", "2c", 0.685, 0.3058, 0.3537], ["O", "2c", 0.7836, 0.2985, 0.847]], "relaxed_in": "r²SCAN", "starting_structure": "a guess, made by putting other elements into another crystal's structure, and relaxing or resizing it with learned potentials"}, "values": {"band_gap_eV": 1.89, "gap_type": "between opposite spins", "valence_top_at": "zone-boundary point k = (0, 0, 0.5)", "conduction_bottom_at": "Γ", "least_direct_gap_eV": 1.97, "least_direct_gap_at": "Γ", "band_gap_with_spin_orbit_eV": null}, "ground_state": {"method": "r²SCAN", "program": "our DFT code", "energy_above_hull_meV_per_atom": 3, "band_gap_eV": 0.54, "magnetic_order": "ferromagnetic", "kind_of_order_is_decided_in_this_method": false}, "notes_on_the_results": {"notes": ["The valence top is in the majority spin, and the conduction bottom in the other.", "The remaining notes are on the crystal's structure and ground state.", "The magnetic order is undecided, since the lowest states are too close to rank with confidence."]}, "run_times": {"this_property": ["Our DFT code, HSE06 single point with band energies (20 atoms, 36 k-points, bands at 7 k-points, spin-polarised): 2.4 min on 16 vCPUs (Intel Xeon)."]}}